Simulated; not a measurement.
{"formula": "K2Cd(SeCN)4·2H2O", "space_group": "C2/c", "property": "refractive index and optical absorption", "method": {"name": "r²SCAN+rVV10 by independent particles, moved to HSE06's gap, without excitons, local fields, phonons or spin–orbit coupling", "program": "dft", "known_error": "In our tests on 54 crystals with direct gaps over 1.2 eV, it missed the refractive index measured below the gap by 3% on average, while Abbe numbers were about a quarter too high, and absorption near the edge was often only half the measured."}, "notes": ["Local fields, which are strong in a molecule or a molecular ion, would lower the index most along its bonds, and can halve the birefringence, though they hardly changed a carbonate's.", "The onsets share the error of HSE06's gap. In our tests on 150 semiconductors to which it gave 1 to 4 eV, HSE06 missed the measured gap by 0.3 eV on average, and was up to about 1 eV too narrow in ionic ones.", "The remaining notes are on the crystal's structure and ground state.", "The gap in r²SCAN+rVV10 is typically 20 to 30% too narrow, by our tests."], "values": {"refractive_index_at_long_wavelengths": 1.87, "electronic_permittivity": 3.48, "refractive_index_at_589_nm": 1.92, "refractive_index_at_589_nm_by_polarisation": {"along b": 1.81, "at 26° from c": 1.97, "at 48° from a": 1.98}, "birefringence_at_long_wavelengths": 0.152, "birefringence_at_589_nm": 0.17, "abbe_number": 21, "onset_of_direct_absorption_at_1_per_μm_eV": 4.33, "onset_above_band_gap_eV": 0.32, "onset_of_direct_absorption_at_10_per_μm_eV": 4.49, "direct_absorption_at_589_nm_per_μm": 0, "efficiency_of_an_ideal_solar_cell_0.5_μm_thick_by_direct_absorption_percent": 0.0}, "structure": {"cell": {"a": 21.472, "b": 4.297, "c": 17.79, "beta": 112.39}, "sites": [["K", "8f", 0.1777, 0.0718, 0.0536], ["Cd", "4e", 0, 0.5474, 0.25], ["C", "8f", 0.0624, 0.325, 0.6025], ["C", "8f", 0.1558, 0.3494, 0.386], ["O", "8f", 0.2389, 0.3404, 0.7878], ["N", "8f", 0.1101, 0.4311, 0.5958], ["N", "8f", 0.1861, 0.4564, 0.4499], ["H", "8f", 0.1907, 0.3589, 0.7717], ["H", "8f", 0.2458, 0.1486, 0.7609], ["Se", "8f", 0.0095, 0.1469, 0.885], ["Se", "8f", 0.1098, 0.1831, 0.2866]], "relaxed_in": "r²SCAN+rVV10", "starting_structure": "a measured one from the Crystallography Open Database"}, "ground_state": {"method": "r²SCAN+rVV10", "program": "dft", "energy_above_hull_meV_per_atom": 232, "magnetic_order": "none"}, "notes_on_the_results": {"notes": ["Every transition is moved up by 0.68 eV, which makes the least direct gap 4.01 eV, as in HSE06. That is also its band gap, to within 0.02 eV.", "The transition across r²SCAN+rVV10's least direct gap, at Γ, is forbidden or nearly so: its Kane energy 2|p|²/m is under 0.01 eV. The first transition at that point whose mean Kane energy is 1 eV or more lies 0.70 eV higher.", "Direct absorption that is under 1 per μm, but can still matter in a thick piece, begins at the least direct gap of 4.01 eV.", "Some polarisation reaches 1 per μm at 4.24 eV, and at 4.44 eV all of them do, a spread of 0.20 eV. The first polarisation lies along b and the last nearly perpendicular to the bc plane, 90° apart.", "Up to 11 eV, the mean ε₂, smoothed by 0.1 eV, has peaks of 6.3 at 6.2 eV and 3.7 at 9.6 eV."]}, "run_times": {"this_property": ["HSE06 single point with band energies (42 atoms, 12 k-points, bands at 5 k-points): 50 s on 32 vCPUs (AMD EPYC).", "r²SCAN+rVV10 single point with independent-particle optics (42 atoms, 40 k-points, 20-point k-mesh for the optics, 303 bands, k·p interpolation between the k-points): 67 s on 16 vCPUs (AMD EPYC).", "r²SCAN+rVV10 single point with independent-particle optics (42 atoms, 40 k-points, 1 k-point for the optics, 72 empty bands): 48 s on 16 vCPUs (AMD EPYC).", "Together these used 57 vCPU-minutes."]}}